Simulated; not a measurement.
{"formula": "La2NiIn10", "space_group": "I4/mmm", "property": "relaxed structure and formation energy", "method": {"name": "r²SCAN", "program": "dft", "known_error": "On alloys and other crystals with few anions or none in our tests, it missed measured formation enthalpies by 0.05 eV per atom and volumes by 1.5% on average. Its competing phases and elements may have used any of our builds. Put on one zero, their energies agreed within 0.13 meV per atom in nine of ten, but about one magnetic run in fifty ended in another state."}, "notes": ["A learned potential took the relaxation's first steps, and DFT finished it. No distortion of lower symmetry was looked for, except any that an order of spins or orbitals brings, so the crystal may be unstable against one.", "The hull is built from a list of measured and predicted phases of these elements, in the same method. Most of those were relaxed by a learned potential and then loosely by DFT, which in a few left the potential's cell as it was.", "In our tests the cohesive energies of 22 transition metals missed by 0.4 eV per atom on average, and a compound carries its elements' errors in proportion.", "The states at the Fermi level are averaged over about 0.1 eV.", "A label such as In1 counts that element's sites, in the structure's order.", "The formation energy is relative to double hcp La, ferromagnetic fcc Ni and tetragonal In.", "Our list of phases has no other structure of this formula, so none was compared."], "structure": {"cell": {"a": 4.739, "c": 30.059}, "sites": [["La", "4e", 0, 0, 0.1357], ["Ni", "2a", 0, 0, 0], ["In", "4d", 0, 0.5, 0.25], ["In", "4e", 0, 0, 0.3056], ["In", "4e", 0, 0, 0.3956], ["In", "8g", 0, 0.5, 0.0471]], "relaxed_in": "r²SCAN", "before_relaxation": {"source": "a guess, made by putting other elements into another crystal's structure, and relaxing or resizing it with learned potentials", "space_group": "I4/mmm", "cell": {"a": 4.68, "c": 31.3}, "sites": [["La", "4e", 0, 0, 0.1276], ["Ni", "2a", 0, 0, 0], ["In", "4d", 0, 0.5, 0.25], ["In", "4e", 0, 0, 0.307], ["In", "4e", 0, 0, 0.3949], ["In", "8g", 0, 0.5, 0.0456]]}}, "values": {"formation_energy_eV_per_atom": -0.349, "energy_above_hull_meV_per_atom": 70, "cohesive_energy_eV_per_atom": 3.16, "band_gap_eV": 0.0, "states_at_fermi_level_per_eV_per_atom": 0.26, "unenhanced_sommerfeld_coefficient_mJ_per_K2_per_mol_of_atoms": 0.61, "density_g_per_cm3": 7.3, "volume_Å3_per_atom": 25.97, "magnetic_order": "none", "dimensions_of_bonding": 3, "is_polar": false, "nearest_neighbours_Å": {"In–In": 2.71, "Ni–In": 2.76, "La–In": 3.48}, "neighbours": {"La": "16 In at 3.48 to 4.17 Å and 1 Ni at 4.08 Å", "Ni": "8 In at 2.76 Å [cube]", "In1": "8 In (4 at 2.90 and 4 at 3.35 Å) and 4 La at 4.17 Å", "In2": "5 In (1 at 2.71 and 4 at 2.90 Å) and 4 La at 3.79 Å", "In3": "5 In (1 at 2.71 and 4 at 2.93 Å) and 4 La at 3.48 Å", "In4": "2 Ni at 2.76 Å, 7 In (1 at 2.83, 2 at 2.93 and 4 at 3.35 Å) and 2 La at 3.57 Å"}, "lowest_mixture_of_other_formulas": [{"formula": "LaIn6", "space_group": "P4/nbm", "share_of_atoms": 0.538, "formation_energy_eV_per_atom": -0.353, "structure_is_by_analogy": true}, {"formula": "LaNiIn4", "space_group": "Cmcm", "share_of_atoms": 0.462, "formation_energy_eV_per_atom": -0.494, "structure_is_from": "the Materials Project"}], "energy_above_that_mixture_meV_per_atom": 70}, "notes_on_the_results": {"notes": ["No moments survive from a start with parallel spins."]}, "run_times": {"relaxation_and_ground_state": ["The learned potential PET-OMat, first guess at the structure, which DFT may not use (13 atoms): 14 s on 4 vCPUs (Intel Xeon).", "r²SCAN single point, 4 runs (13 atoms): from 13 s (128 k-points, light settings) to 27 s (256 k-points) on 4 vCPUs (Intel Xeon), summing to 82 s.", "r²SCAN relaxation (13 atoms, 128 k-points, 7 steps): 9 s on 16 vCPUs (AMD EPYC).", "r²SCAN single point with band energies (13 atoms, 144 k-points, bands at 91 k-points): 21 s on 16 vCPUs (Intel Xeon).", "Together these used 14 vCPU-minutes."]}}